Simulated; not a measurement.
{"material": "amorphous Ge₁₇Se₅₅S₂₈", "nominal_atomic_percent": {"Ge": 17.0, "S": 28.0, "Se": 55.0}, "how_its_cells_were_made": "A learned potential (a NEP) cooled 6 melts of about 100 atoms (starting temperature 1200 K) at 0.7 K/ps, under 0.3 GPa, and another, PET-MAD, annealed them. VASP, in r²SCAN+rVV10 without spin, then relaxed each glass's atoms and volume at 0 K. The melts were cooled under a load, which was chosen to bring six trial glasses near their measured densities. So fast a quench leaves more disorder than a real glass has, and the composition may really crystallise or unmix.", "cells": 6, "density": {"method": "The volume that VASP's r²SCAN+rVV10 gave after the learned potential's quench.", "known_error": "It was about 4% under the measured density in 32 chalcogenide glasses and films.", "g_per_cm3": 3.59}, "thermal_conductivity": {"method": "Calculated by the harmonic theory of Allen and Feldman, in r²SCAN+rVV10 without spin, by our plane-wave PAW DFT code. That relaxed each cell's atoms again at its volume, to 0.003 eV/Å, and found its force constants by perturbation theory, at 300 eV and Γ. They were interpolated to 4×4×4 wavevectors, with the long-ranged forces of the Born charges. A mode's diffusivity sums its couplings to the others by the heat flux, and we gave that sum's delta function a Gaussian's standard deviation of 0.44 to 0.46 meV, which is four spacings of the lower half of the modes. The modes have Bose–Einstein statistics, and the structure is frozen at every temperature. Anharmonicity, the long free paths of sound waves, any electrons' heat and a film's interfaces are left out.", "known_error": "It usually reads low, and it failed its check on changes. For about 35 chalcogenide glasses and films at room temperature, it gave a median of about 0.75 of the measured value, and 0.6 to 1.15 for eight in ten. Most bulk selenides read about 0.7, as did Ge₂Sb₂Te₅, the best-measured film, while one laboratory's films and two Te-rich glasses mostly read high. It followed the changes among bulk Ge–Ga–Se glasses, but among like tellurides it did worse than assuming none. Other temperatures are unchecked, and many such glasses soften or crystallise below 600 K.", "numerical_tests": "In tests on about ten chalcogenide cells, another k-point moved the value at 300 K by up to 4%, and the recommended 500 eV by about 1% at most. Leaving out the Born charges' forces lowered it by 2 to 6%. VASP's force constants, with our own sum, gave 7% more in one cell. Twice the atoms moved GeSe₂'s by −1 ± 3%.", "at_300_k_w_per_m_k": 0.127, "its_standard_error_over_the_cells": 0.004, "by_cell_at_300_k_w_per_m_k": {"1": 0.127, "2": 0.14, "3": 0.134, "4": 0.131, "5": 0.115, "6": 0.116}, "thermal_diffusivity_at_300_k_mm2_per_s": 0.0996, "by_temperature_w_per_m_k": {"100 K": 0.116, "150 K": 0.122, "200 K": 0.125, "250 K": 0.126, "300 K": 0.127, "400 K": 0.128, "500 K": 0.129, "600 K": 0.129}}, "minimum_thermal_conductivity": {"method": "Cahill and Pohl's formula, for comparison, with the speeds of sound from Voigt's averages of VASP's r²SCAN+rVV10 elastic constants. For those a learned potential proposed how the ions follow a strain.", "known_error": "It reads high. For about 35 chalcogenides, the value at 300 K was a median 1.3 times the measured one, and 1.1 to 2.1 for eight in ten. Such cells' Young's moduli average about 14% under the measured ones, so the speeds are probably a little low.", "longitudinal_and_transverse_speeds_km_per_s": [2.08, 1.09], "at_300_k_w_per_m_k": 0.24, "at_high_temperature_w_per_m_k": 0.25}, "thermodynamics": {"method": "Our harmonic sums over the same r²SCAN+rVV10 modes of our DFT code, at constant volume.", "known_error": "They weren't checked against measurements. They leave out anharmonicity, expansion, the glass transition and the configurational entropy.", "heat_capacity_j_per_g_k": {"100 K": 0.241, "150 K": 0.296, "200 K": 0.326, "250 K": 0.344, "300 K": 0.356, "400 K": 0.368, "500 K": 0.374, "600 K": 0.377}, "vibrational_entropy_at_300_k_j_per_k_and_mole_of_atoms": 38.4, "zero_point_energy_mev_per_atom": 32.3}, "vibrations": {"method": "Our sums over the same harmonic r²SCAN+rVV10 modes and Allen–Feldman diffusivities of our DFT code, with the cells pooled. A participation ratio is 1 where all atoms share a mode's energy equally.", "known_error": "They weren't checked against measurements. In four cells of various glasses, VASP's wavenumbers agreed within about 5 cm⁻¹ (root mean square). So small a cell describes the lowest band poorly, and overstates a localised mode's participation ratio.", "columns": ["per cent of the modes", "their mean diffusivity in mm²/s", "per cent of the conductivity at 300 K", "their mean participation ratio at Γ", "per cent of the infrared intensity at Γ, by the Born charges of every cell"], "by_wavenumber_per_cm": {"0 to 50": [16.3, 0.277, 49.1, 0.41, 0.5], "50 to 100": [21.1, 0.145, 33.0, 0.4, 2.2], "100 to 150": [16.0, 0.07, 11.8, 0.31, 4.5], "150 to 200": [7.6, 0.023, 1.8, 0.13, 4.4], "200 to 250": [8.7, 0.008, 0.7, 0.08, 8.0], "250 to 300": [11.3, 0.013, 1.4, 0.09, 20.9], "300 to 350": [6.3, 0.011, 0.6, 0.05, 21.8], "350 to 400": [9.7, 0.017, 1.4, 0.06, 31.9], "400 to 450": [2.2, 0.006, 0.1, 0.04, 5.1], "450 to 500": [0.7, 0.0, 0.0, 0.02, 0.6], "500 to 550": [0.2, 0.0, 0.0, 0.02, 0.1]}}, "dielectric_response": {"method": "Perturbation theory in r²SCAN+rVV10 by our DFT code, on one shifted k-point, with the ions' part from the harmonic modes at Γ. One soft mode can dominate that part in a cell, so these are medians over every cell.", "known_error": "These weren't checked against measurements, and defect levels in a quenched cell's gap can inflate them. In 99 chalcogenide cells the electronic constant was a median 6% above that of a method in VASP, and the static one 9%.", "electronic_dielectric_constant": 5.72, "static_dielectric_constant": 7.04, "mean_born_charges_e": {"Ge": 2.42, "S": -0.87, "Se": -0.3}}, "run_times": ["r²SCAN+rVV10 relaxation, perturbation theory with a field and Allen–Feldman sums in our DFT code, 6 runs (100 atoms): 823 to 988 s each on 16 vCPUs (AMD EPYC)."]}